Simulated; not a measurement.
{"formula": "CaFe2(P2O7)2", "space_group": "P-1", "property": "lattice thermal conductivity", "of": {"temperature_K": 300}, "method": {"name": "the phonons' Boltzmann equation with three-phonon, four-phonon and isotope scattering but none by spins, and wave-like tunnelling between branches, on forces from r²SCAN+U", "program": "The DFT code, phono3py 4.13 and FourPhonon 1.3, with our own scripts for the force constants", "known_error": "In our test of r²SCAN near 300 K on 44 crystals that are bonded in three dimensions, it lay typically 13% above single crystals' measured values and 50% above polycrystals', and one in ten was off by a factor of 2. None of those was a metal or a magnet, or held hydrogen."}, "notes": ["The crystal is taken as perfectly ordered, and any mixing of its elements on one kind of site, as in a solid solution, would usually lower the conductivity, and greatly if their masses differ widely.", "The conductivity is a mean over directions, for the perfect lattice as it is at 0 K, whether or not that survives to this temperature.", "The force constants were fitted to the forces in 142 randomly displaced supercells, with Born charges found by perturbation theory with PBEsol+U, on the crystal as relaxed in that, with a U of 3.5 eV on Fe.", "The forces are those of the ferrimagnetic state that was calculated, at 0 K. Heat that the spins carry is left out, and so is their scattering of phonons. That scattering would lower the lattice's part, above all where the spins are disordered. In our test at 300 K, MnF₂, MnO and MnTe, and NiO and Fe₂O₃ with a U, came out at 0.7 to 1.4 times their measured conductivities, but Cr₂O₃ at 3.4 times.", "The strongest bonds set the cubic forces' share, which says little of a loosely held atom.", "The carriers' medians are weighted by the heat that each mode carries, and that of the free path needn't be the product of the other two. These medians follow whichever modes still carry the heat, so more scattering can raise them.", "Branches are counted from the lowest at each wavevector.", "The phonons' mesh has 315 wavevectors, and a listed mode's share of the heat is that of all its equivalent wavevectors together. The modes nearest Γ also stand for the longer waves that the mesh misses, so their shares, and those of the lowest frequencies, depend on the mesh. The four-phonon rates are sampled at random, so the lifetime and share of a mode that is scattered mostly that way can be far off.", "Tunnelling between branches is in the conductivity, and is left out of the shares of the heat and of the medians.", "An element's sites are numbered in the order in which the structure lists them.", "The heat capacity and the diffusivity too are the vibrations' alone.", "Wavevectors q are in the reciprocal axes of the conventional cell.", "The remaining notes are on the crystal's structure and ground state.", "In our tests on oxides, the gap in r²SCAN with a U missed measured ones by 0.5 eV on average, and was about as often too wide as too narrow.", "r²SCAN+U can choose the wrong magnetic order, or give one to a crystal that really has none."], "values": {"conductivity_W_per_m_K": 2.6, "conductivity_by_axis_W_per_m_K": {"a": 2.7, "b": 2.9, "c": 2.2}, "principal_conductivities_W_per_m_K": [2.0, 2.8, 3.0], "isotopically_pure_conductivity_W_per_m_K": 2.6, "conductivity_in_100_nm_grains_W_per_m_K": 2.2, "conductivity_by_axis_within_one_100_nm_grain_W_per_m_K": {"a": 2.3, "b": 2.5, "c": 1.9}, "frequency_below_which_heat_is_carried_in_100_nm_grains_cm-1": {"50%": 89, "90%": 294}, "percent_of_heat_by_the_lowest_three_branches_in_100_nm_grains": 52, "lattice_thermal_diffusivity_mm2_per_s": 1.2, "isochoric_heat_capacity_MJ_per_m3_K": 2.24, "heat_carriers": {"median_free_path_nm": 8.8, "median_speed_km_per_s": 3.3, "median_lifetime_ps": 2.7, "percent_of_heat_capacity_that_carries_half_the_heat": 0.96}, "frequency_below_which_heat_is_carried_cm-1": {"50%": 71, "90%": 253}, "percent_of_heat_by_frequency_cm-1": {"0 to 50": 26, "50 to 100": 37, "100 to 150": 16, "150 to 200": 8, "200 to 250": 3, "250 to 300": 2, "300 to 350": 2, "350 to 400": 1, "over 400": 5}, "percent_of_heat_by_branch": {"1": 20, "2": 22, "3": 18, "4": 3, "5": 4, "6": 4, "7 to 63": 28}, "modes_that_carry_the_most_heat": [{"branch": 3, "at": "q = (1/9, 0, 0)", "equivalent_wavevectors": 2, "frequency_cm-1": 53, "speed_km_per_s": 6.5, "lifetime_ps": 12, "percent_of_heat": 4.4}, {"branch": 1, "at": "q = (1/9, 1/7, 0)", "equivalent_wavevectors": 2, "frequency_cm-1": 34, "speed_km_per_s": 4.2, "lifetime_ps": 27, "percent_of_heat": 4.2}, {"branch": 3, "at": "q = (0, 1/7, 0)", "equivalent_wavevectors": 2, "frequency_cm-1": 53, "speed_km_per_s": 7.2, "lifetime_ps": 8.7, "percent_of_heat": 3.4}, {"branch": 3, "at": "q = (0, 0, 1/5)", "equivalent_wavevectors": 2, "frequency_cm-1": 50, "speed_km_per_s": 5.5, "lifetime_ps": 7.8, "percent_of_heat": 2.4}, {"branch": 2, "at": "q = (0, 0, 1/5)", "equivalent_wavevectors": 2, "frequency_cm-1": 38, "speed_km_per_s": 4.9, "lifetime_ps": 8.3, "percent_of_heat": 2.0}, {"branch": 2, "at": "q = (1/9, 0, 0)", "equivalent_wavevectors": 2, "frequency_cm-1": 33, "speed_km_per_s": 4.1, "lifetime_ps": 13, "percent_of_heat": 2.0}, {"branch": 3, "at": "q = (1/9, 1/7, 0)", "equivalent_wavevectors": 2, "frequency_cm-1": 62, "speed_km_per_s": 6.0, "lifetime_ps": 6.4, "percent_of_heat": 2.0}, {"branch": 2, "at": "q = (1/9, 0, 1/5)", "equivalent_wavevectors": 2, "frequency_cm-1": 47, "speed_km_per_s": 5.0, "lifetime_ps": 8.7, "percent_of_heat": 1.7}], "heat_capacity_weighted_anharmonic_linewidth_percent_of_frequency": 3.0, "cubic_forces_at_classical_thermal_displacements_percent_of_harmonic": 13, "four_phonon_percent_of_heat_carrying_phonons_scattering": 16, "tunnelling_percent_of_conductivity": 19}, "structure": {"cell": {"a": 4.794, "b": 7.06, "c": 7.817, "alpha": 89.41, "beta": 88.05, "gamma": 72.41}, "sites": [["Ca", "1a", 0, 0, 0], ["Fe", "1b", 0, 0, 0.5], ["Fe", "1e", 0.5, 0.5, 0], ["P", "2i", 0.0408, 0.3802, 0.2452], ["P", "2i", 0.3852, 0.2189, 0.7112], ["O", "2i", 0.0912, 0.2039, 0.3612], ["O", "2i", 0.1014, 0.6604, 0.9191], ["O", "2i", 0.1842, 0.0863, 0.7224], ["O", "2i", 0.1885, 0.438, 0.6615], ["O", "2i", 0.3188, 0.4331, 0.2076], ["O", "2i", 0.385, 0.8276, 0.4295], ["O", "2i", 0.5071, 0.2289, 0.8902]], "relaxed_in": "r²SCAN+U (U = 2.5 eV on Fe)", "starting_structure": "a guess, made by putting other elements into another crystal's structure, and relaxing or resizing it with learned potentials"}, "ground_state": {"method": "r²SCAN+U", "program": "dft", "energy_above_hull_meV_per_atom": 0, "magnetic_order": "ferrimagnetic"}, "notes_on_the_results": {"notes": ["The direction of the lowest principal value lies 26° from c.", "The conductivity would be 20% higher without four-phonon scattering, and unchanged in the relaxation-time approximation.", "Our own correction for the longest sound waves, which phono3py's mesh samples poorly, gives 13% of the conductivity.", "The grains' walls are taken to scatter every phonon. The conductivity in grains includes 0.50 W/(m K) of tunnelling, which was calculated again with the walls' scattering added to the modes' widths. The values by axis within one grain include tunnelling.", "Tunnelling isn't calculated again for the mean values without four-phonon scattering and with one isotope of each element, but is held at 0.50 W/(m K).", "By the fitted force constants, the lowest optical mode at Γ is 76 cm⁻¹, with 77% of its kinetic energy on Ca and 16% on O; and the lowest mode of the waves that double the cell, at q = (0, 0, 1/2), is 47 cm⁻¹, with 67% of its kinetic energy on O (24% on O1 and 10% on O4), 18% on P (16% on P2) and 12% on Ca. A mode can be low because its atoms are heavy, so these shares needn't show which atom is held most loosely.", "A separate calculation of its harmonic spectrum, by frozen waves, found no imaginary mode at its own wavevectors.", "The remaining notes are on the crystal's structure and ground state.", "Its opposed Fe moments are equal, as in an antiferromagnet, and it counts as ferrimagnetic only because no symmetry relates their sites."]}, "run_times": {"this_property": ["Drawing of randomly displaced supercells: 3 s on 4 vCPUs (AMD EPYC).", "r²SCAN+U single point, 146 runs (spin-polarised): from 5 s (63 atoms, 4 k-points) to 69 s (105 atoms, 4 k-points) on 16 vCPUs, summing to 49 min.", "PBEsol+U single point (21 atoms, 48 k-points, spin-polarised): 29 s on 4 vCPUs (Intel Xeon).", "PBEsol+U single point (21 atoms, 160 k-points, spin-polarised): 17 s on 16 vCPUs (AMD EPYC).", "PBEsol+U relaxation (21 atoms, 48 k-points, spin-polarised, 7 steps): 20 s on 16 vCPUs (AMD EPYC).", "PBEsol+U single point with band energies, 3 runs (21 atoms, 160 k-points, spin-polarised): from 18 s (bands at 15 k-points) to 29 s (bands at 155 k-points) on 16 vCPUs (AMD EPYC), summing to 74 s.", "PBEsol+U DFPT permittivity and Born charges with their ground state (21 atoms, 60 k-points, further k-points of its own for the field's response, spin-polarised): 62 s on 16 vCPUs (AMD EPYC).", "phono3py and FourPhonon, phonon Boltzmann transport with three-phonon scattering and randomly sampled four-phonon processes, after a fit of force constants to given forces (21 atoms, 315 three-phonon q-points): 20 min on 16 vCPUs (AMD EPYC).", "Together these used 19 vCPU-hours."]}}